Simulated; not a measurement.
{"formula": "SrBiAuSe3", "space_group": "P2_1/m", "property": "Mössbauer parameters", "of": {"nucleus": "197Au"}, "method": {"name": "r²SCAN+rVV10", "program": "dft", "known_error": "Those of linear gold(I) were 11 to 38% too small, and those of square-planar gold(III) up to 1.9 mm/s off, most of all where the measured one is near zero."}, "notes": ["Spin–orbit coupling is left out, which can move the gradients at and beside Bi and Au. In our tests it moved some heavy elements' by next to nothing, and Bi's in Bi₂Se₃ by over half."], "caution": "The crystal's structure or ground state is in some doubt; see the notes after the results.", "structure": {"cell": {"a": 8.327, "b": 4.065, "c": 10.296, "beta": 116.72}, "sites": [["Sr", "2e", 0.2655, 0.25, 0.2471], ["Bi", "2e", 0.7377, 0.25, 0.1586], ["Au", "2e", 0.1091, 0.25, 0.5021], ["Se", "2e", 0.0604, 0.25, 0.8937], ["Se", "2e", 0.5398, 0.25, 0.8624], ["Se", "2e", 0.6948, 0.25, 0.4924]], "relaxed_in": "r²SCAN+rVV10", "starting_structure": "a calculated one from the Alexandria database"}, "values": {"sites": {"Au": {"isomer_shift_mm_per_s": null, "quadrupole_splitting_mm_per_s": 3.43, "Vzz_1e21_V_per_m2": 31.7, "asymmetry": 0.34, "Vzz_axis": "at 90° to its shortest bond (to Se)"}}}, "ground_state": {"method": "r²SCAN+rVV10", "program": "dft", "energy_above_hull_meV_per_atom": 68, "magnetic_order": "none"}, "notes_on_the_results": {"notes": ["The parameters are for atoms at rest. Velocities are for the γ ray of 77.3 keV. The splitting has the sign of eQVzz, for the ground level's tabulated quadrupole moment Q of +547 mb (Stone, IAEA, INDC(NDS)-0833, 2021).", "At Au the isomer shift comes out as +1.59 mm/s.", "By Löwdin's projections in the DFT code, Au's d orbitals hold 9.64 electrons, and dxy + dx²−y² − (dxz + dyz)/2 − dz² is −0.16, with z along the axis of Vzz. These counts move charge from anions to cations, so they compare only between sites with like neighbours, and to about 0.03 electron. A positive imbalance makes Vzz more positive, but uneven p orbitals, which aren't counted, often outweigh it.", "The isomer shift is against a source in Pt, from the density at the nucleus by a straight line that is fitted to the measured shifts of 12 sites. It misses those by nearly a fifth of their range, so the shift isn't given as a value.", "The remaining notes are on the crystal's structure and ground state.", "The crystal's relaxation moved far from the starting structure."]}, "run_times": {"this_property": ["r²SCAN+rVV10 single point with electric field gradients (12 atoms, 630 k-points): 45 s on 16 vCPUs (Intel Xeon).", "r²SCAN+rVV10 single point with electric field gradients on a coarser k-mesh as a check (12 atoms, 280 k-points): 2.5 min on 4 vCPUs (Intel Xeon).", "r²SCAN+rVV10 single point (12 atoms, 280 k-points): 29 s on 16 vCPUs (AMD EPYC).", "Together these used 30 vCPU-minutes."]}}